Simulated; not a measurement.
{"property": "core-level binding energies and their shifts (XPS)", "surface": "hydroxylated monoclinic HfO₂(-111), with 2.3 terminal OH and 2.3 bridging OH per nm²", "species": "PH3 (phosphine), adsorbed whole. Its P is bonded to 1 Hf of the surface.", "structure_from": "r²SCAN+rVV10 in our DFT code relaxed it, after a search with a learned potential. It's the lowest structure found in which the adsorbate stays whole, and its reactions, which may lead lower, weren't searched for. In that functional it lies at -0.78 eV from the clean slab and the free adsorbate.", "series": ["Core levels after adsorption of the hydrides of Si, P, S and Cl on hydroxylated monoclinic HfO₂(-111), with 2.3 terminal OH and 2.3 bridging OH per nm², changing the element", "Core levels after adsorption of the hydrides of group 15 on hydroxylated monoclinic HfO₂(-111), with 2.3 terminal OH and 2.3 bridging OH per nm², changing the element", "Core levels after adsorption of the compounds MH3 on hydroxylated monoclinic HfO₂(-111), with 2.3 terminal OH and 2.3 bridging OH per nm², changing the central atom M", "Core levels after adsorption of PH3 on hydroxylated crystalline oxides, changing the oxide", "Core levels after adsorption of PH3 on hydroxylated HfO₂, changing its form and face", "Core levels after adsorption of PH3 on the metals, nitrides and oxides that meet in selective deposition, changing the surface", "Core levels after adsorption of PH3 on monoclinic HfO₂(-111), changing how the surface is ended"], "slab": "The slab was cut from the bulk crystal, with 3 trilayers, of which the lowest is held. Water was split on it, at places that were sought with the learned potential PET-MAD and ranked in r²SCAN+rVV10. Its back has the same ending, which is held too. Here its cell has 15 H, 78 O, 36 Hf and P in all, on 1.31 nm², which makes 0.76 of the added species per nm². A terminal OH can lean over to bridge two Hf at almost no change of energy, so an adsorbate can move it. On the like face of ZrO₂ every OH is bridging.", "definition": "A binding energy is the energy that takes one electron out of that atom's core shell, with the other electrons relaxed and the nuclei held, as in the main line of an X-ray photoelectron spectrum (XPS). It counts from the clean face's vacuum level, with the substrate's own lines held where they are on the clean face, as spectra are aligned in practice. A measured spectrum counts from the sample's Fermi level, and so lies several eV lower, so it's the distances between the lines here, the substrate's included, that compare with one. A shift is this line less the other, so that a positive one is a higher binding energy. Its initial-state part is the change in the depth of the shell's Kohn–Sham level without a hole, and its final-state part is the rest, which is negative where the hole is better screened. Satellites, multiplets and vibrations are left out.", "method": "Plane-wave PAW DFT in VASP 6.6.1, in r²SCAN, HSE06 and PBEsol, all on that one structure, with a cutoff of 450 eV, real-space projectors, Gaussian smearing of 0.05 eV, the Γ point, and the Coulomb kernel cut off across the vacuum. The PAW files are H, O, Hf_sv_GW and P_GW. Each energy is the difference of two self-consistent total energies, with and without the hole (ΔSCF). The hole is spherical and has no spin, and the rest of the core is frozen. The runs have no spin. The electron leaves the slab. Our own classical correction turns the thin slab, with a hole in every cell, into a thick solid with one hole. It treats the hole as a charge in a layered dielectric (after Komsa and Pasquarello, Phys. Rev. Lett. 110, 095505, 2013), whose permittivity is the slab's own answer to a field in r²SCAN. With a hole the bands' fillings are held, with few or no empty bands, so VASP's warnings of too few bands and of their order are expected. The energy is minimised until a step gains under 3 meV, or for at most 16 steps (twice, if those still gain over 30), in PBEsol from the ground state's orbitals, and then in each other functional from the last one's. That aims at the state which grows out of the ground state, though where the hole pulls an empty level down, electrons can drift into it. Charges are Bader's, from critic2, and count the hole's own. They're only a rough guide to a shift, since a hole makes its atom's basin swell, and the border between two atoms of one element moves easily. So a species' gain of Bader electrons overstates what the hole draws from the slab, most of all where its atom is bonded to the surface. A bond here is a distance within about 0.4 Å of the sum of two covalent radii.", "scale": "The calculation gives only differences, so each functional is made to match one measured line of each element, which no shift depends on: P 2p3/2 at 137.04 eV in PH3 gas (our estimate from the 136.87 eV of Perry et al., 1974, on a later calibration); Hf 4f7/2 at 14.2 eV from the Fermi level in hafnium (as given by the X-Ray Data Booklet), with HSE06 made to match r²SCAN on HfCl4 gas instead; O 1s at 539.9 eV in H2O gas (as given by Ozaki et al., 2016). ", "known_errors": "Our lab check was on OH, water and small molecules on oxides, half of them on TiO₂. r²SCAN missed 14 measured shifts between two lines of one element in one sample by 0.30 eV on average, or 11% of their mean size (HSE06 by 0.31 eV and PBEsol by 0.29 eV), and by 1.1 at most, and had the right sign in 14 of the 14 of 0.2 eV or more. It missed 4 distances between lines of unlike elements by 0.34 eV on average, or 0.16% (HSE06 by 0.26 eV and PBEsol by 0.53 eV), and by 0.5 at most. That met our own marks. It had no case like this one, with such a species on this sort of substrate, so these values' errors may be larger. A transition metal's own line in a compound is less sure: r²SCAN missed 6 measured shifts of Ti, Cr, Fe and Co between gases by 0.45 eV on average, or 18% (HSE06 by 0.30 eV). The scale of Hf is set in a metallic crystal, and carries over to other materials less well. On such scales r²SCAN's binding energies of gases were off from measurements by -0.1 to +0.1 eV for Sn, -1.2 to -0.3 eV for Ti, -1.1 to -0.3 eV for Cr, +0.3 to +0.4 eV for Fe and +0.2 to +0.9 eV for Co (at most 0.3%), and no other element was tested. A distance between such a line and another element's has that error too, and shifts between like compounds should be surer. On the molecules by which we chose the PAW files, r²SCAN's shifts differed on average from those of all-electron PySCF, whose whole core relaxes, by 0.25 eV for P (7%; 6 molecules; 0.10 eV in the final-state part alone), 0.04 eV for Hf (2%; 3 molecules; 0.25 eV in the final-state part alone) and 0.03 eV for O (2%; 8 molecules; 0.05 eV in the final-state part alone). In tests on a few insulators and semiconductors, a line moved by 0.03 eV on average and 0.16 at most with the holes twice as far apart, at the same coverage (21 holes, in PBEsol); by 0.03 eV on average and 0.10 at most with a thicker slab (9 holes, in PBEsol); by 0.01 eV on average and 0.08 at most with a finer k-mesh (15 holes, in PBEsol); by 0.03 eV on average and 0.13 at most with a cutoff of 600 eV and exact projectors (9 holes, in r²SCAN). Between our thin slabs of one compound, the distance of the substrate's own lines from each other varies by up to about 0.4 eV (0.7 in SrTiO₃). No shift of a surface species from a free molecule was checked against measurements, and such a one also has the error of the face's vacuum level. The lines are for this coverage, and include the field of the species in the other cells. In three PBEsol tests outside metals, a quarter of the coverage moved a line by 0.14 to 0.37 eV, or 14 to 27% of the species' change to the vacuum level. A line also depends on its structure: bonds 0.02 Å shorter moved one molecule's Hf 4f by 0.22 eV.", "substrate": {"about": "Its own lines are of a hole on one atom near the clean slab's middle, which is only 5 Å under its outermost atoms, moved by their initial-state shifts to the mean of that element's atoms there.", "binding_energy_eV": {"Hf 4f7/2": {"r²SCAN": 21.33, "HSE06": 21.31, "PBEsol": 20.97}, "O 1s": {"r²SCAN": 535.2, "HSE06": 535.2, "PBEsol": 535.35}}, "standard_deviation_of_those_atoms'_levels_in_r²SCAN_eV": {"Hf": 0.05, "O": 0.21}, "electronic_permittivity_in_the_slab's_middle_in_r²SCAN": 4.5, "change_of_the_vacuum_level_from_the_clean_face's_in_r²SCAN_eV": -0.35}, "lines": [{"line": "P 2p3/2", "atom": "P1", "which_is": "P in PH3, bonded to 3 H, and to Hf of the surface", "atoms_like_it_with_itself": 1, "bond_lengths_ang": {"H": [1.41, 1.41, 1.42], "surface Hf": [2.88]}, "height_over_the_clean_face's_outermost_heavy_atom_ang": 1.0, "binding_energy_eV": {"r²SCAN": 136.38, "HSE06": 136.43, "PBEsol": 136.29}, "shifts": [{"from": "free PH3's P bonded to 3 H", "eV": {"r²SCAN": -0.66, "HSE06": -0.61, "PBEsol": -0.75}, "initial-state_part_in_r²SCAN_eV": 0.91, "final-state_part_in_r²SCAN_eV": -1.57}], "in_r²SCAN": {"bader_charge_without_and_with_the_hole_e": [1.48, 0.34], "species'_gain_of_bader_electrons_with_the_hole": 0.19, "correction_for_the_hole's_images_already_included_eV": 2.7}}, {"line": "Hf 4f7/2", "atom": "Hf2", "which_is": "surface Hf bonded to 6 O, and to P of the species", "atoms_like_it_with_itself": 1, "bond_lengths_ang": {"O": [2.03, 2.11, 2.13, 2.14, 2.17, 2.24], "species P": [2.88]}, "height_over_the_clean_face's_outermost_heavy_atom_ang": -1.8, "binding_energy_eV": {"r²SCAN": 21.41, "HSE06": 21.4, "PBEsol": 21.06}, "shifts": [{"from": "the substrate's own line", "eV": {"r²SCAN": 0.09, "HSE06": 0.09, "PBEsol": 0.09}, "initial-state_part_in_r²SCAN_eV": 0.07, "final-state_part_in_r²SCAN_eV": 0.02}], "in_r²SCAN": {"bader_charge_without_and_with_the_hole_e": [2.61, 2.73], "correction_for_the_hole's_images_already_included_eV": 2.28}}], "agreement_of_the_functionals": {"shifts_whose_sign_they_agree_on": 1, "shifts_whose_sign_they_disagree_on": 0, "other_shifts_within_0.1_eV_of_zero_in_one_or_more": 1, "their_mean_span": "0.08 eV, or 21% of the shifts' mean size"}, "clean_face's_top_atoms'_binding_energies_in_r²SCAN_eV": ["Hf bonded to 7 O, 1.9 Å deep: 21.28", "Hf bonded to 7 O, 2.2 Å deep: 21.59", "Hf bonded to 6 O, 1.9 Å deep: 21.52"], "structure": {"about": "In Å, with z along the outward normal. The atoms with lines are numbered, and the rest of the species and the slab's nearest atoms follow.", "cell_ang": [[11.87, 0.0, 0.0], [-4.945, 11.033, 0.0], [0.0, 0.0, 23.0]], "atoms": ["P1 0.00 0.00 0.00", "Hf2 -0.61 -0.01 -2.82", "H 1.19 0.63 0.40", "H -0.87 0.72 0.85", "H 0.08 -1.16 0.80", "O -0.54 -0.23 -4.84", "O 1.43 0.57 -2.77", "O 0.51 -1.83 -2.93", "O -1.85 -1.60 -2.13", "O -1.03 2.06 -2.30", "O -2.66 0.43 -3.59", "H -2.59 1.77 -0.43", "O 2.22 -1.79 -0.96", "H 3.04 -1.85 -0.46", "O 1.59 3.16 -1.60", "O -3.39 1.80 -0.97", "H 1.45 -3.43 -1.20", "Hf 2.50 -1.28 -2.92", "Hf -2.32 0.57 -5.70", "Hf -3.62 -1.55 -3.20", "Hf -0.75 -3.43 -2.67", "Hf -3.10 2.39 -2.90"]}, "run_times": ["the ground state of a slab in VASP, in PBEsol and then r²SCAN and then HSE06, with its answer to a field (130 atoms): 2,808 s on 16 vCPUs (Intel Xeon).", "a core hole of a slab in VASP, in PBEsol and then r²SCAN and then HSE06, 2 runs (130 atoms): 2,525 to 2,553 s each on 16 vCPUs (AMD EPYC, Intel Xeon)."]}